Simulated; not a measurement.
{"formula": "Ba2BN2F", "space_group": "Pnma", "property": "point defect", "of": {"defect": "N on B's site"}, "method": {"name": "HSE06 supercell at one k-point, with the atoms held where r²SCAN left them after a search in PBEsol, and corrected for its size", "program": "VASP 6.6.1, with our DFT code for the band gap and the permittivities, and pydefect 0.10.1 for the correction"}, "notes": ["Charges from +2 to −2 were calculated, in a supercell of 72 atoms whose images lie 10.5 Å apart. There, at one mean-value k-point, away from Γ, VASP relaxed 19 defect structures with PBEsol, and then, with r²SCAN, the best at each charge that the defect held. A relaxation stops, often at its first step in the second functional, once it is predicted to gain under 4 meV more in the first or 8 meV in the second, and that gain is counted. One that runs out of steps may have up to 50 meV left. The size correction (after Kumagai and Oba) uses a static permittivity of 12.8 to 13.0 by axis.", "Only the nearest neighbours are listed, so longer bonds may be left out.", "The remaining notes are on the crystal's structure and ground state.", "The gap in r²SCAN is typically 20 to 30% too narrow, by our tests."], "caution": "Some of these results are doubtful; see the notes after them.", "values": {"host_band_gap_eV": 3.69, "stable_charges": [2, 0, -1, -2], "further_charges_may_be_stable": true, "transition_levels": [{"charges": "+2/0", "above_valence_band_eV": 1.54, "below_conduction_band_eV": 2.16}, {"charges": "0/-1", "above_valence_band_eV": 3.18, "below_conduction_band_eV": 0.51}, {"charges": "-1/-2", "above_valence_band_eV": 3.49, "below_conduction_band_eV": 0.2}]}, "structure": {"cell": {"a": 10.607, "b": 4.192, "c": 10.536}, "sites": [["Ba", "4c", 0.0287, 0.25, 0.1654], ["Ba", "4c", 0.1777, 0.25, 0.5144], ["B", "4c", 0.2226, 0.25, 0.8299], ["N", "4c", 0.1422, 0.25, 0.9293], ["N", "4c", 0.3111, 0.25, 0.7397], ["F", "4c", 0.4495, 0.25, 0.0949]], "relaxed_in": "r²SCAN", "starting_structure": "a guess, made by putting other elements into another crystal's structure, and relaxing or resizing it with learned potentials"}, "ground_state": {"method": "r²SCAN", "program": "our DFT code", "energy_above_hull_meV_per_atom": 0, "magnetic_order": "none"}, "notes_on_the_results": {"notes": ["VASP then ran HSE06 on five of the defect's structures and on the perfect cell, with the atoms held. Those are the states that were stable in r²SCAN or might become so, and the hybrid hasn't tested any other charge. The valence-band top is the perfect cell's highest level, moved by r²SCAN's step from its k-point to the true top, and the gap of 3.7 eV is HSE06's by our DFT code.", "As the Fermi level rises through the gap, the defect's charge goes from +2 to 0, then −1, then −2. (+2/0) lies 1.54 eV above the valence-band top and 2.16 eV below the conduction-band bottom. It takes more than one electron at once, but there the charge +1 lies 0.08 eV higher, so near that a negative U isn't shown. (0/−1) lies 3.18 eV above the valence-band top and 0.51 eV below the conduction-band bottom. (−1/−2) lies 3.49 eV above the valence-band top and 0.20 eV below the conduction-band bottom.", "Counting from the valence-band top, the study from r²SCAN's energies, in the same gap, has (+2/0) at 1.45 eV; (0/−1) at 3.08 eV; (−1/−2) at 3.36 eV.", "At a charge of +2, it has 2 N at 1.18 Å, where B had 2 N at 1.34 Å. At a charge of 0, it has 2 N at 1.32 Å, where B had 2 N at 1.34 Å, and lies 0.4 Å off the site. At a charge of −1, with one unpaired electron and 66% of the atoms' spin on two N, it has 2 N at 1.38 Å, where B had 2 N at 1.34 Å, and lies 0.5 Å off the site. At a charge of −2, it has 2 N at 1.43 Å, where B had 2 N at 1.34 Å, and lies 0.5 Å off the site.", "That near the conduction-band bottom, and at so high a charge, (−1/−2) may not lie in the gap at all, given the error of the correction for the cell's size.", "HSE06 often makes so wide a gap too narrow, by a few tenths of an eV or, in the widest, by over 2 eV, so levels may lie further from one edge or both than is given, and one just inside the true gap may be missed."], "on_the_method": {"known_error": "This sort of defect wasn't checked systematically, but donors' levels deeper than 0.1 eV were 0.3 eV from measured ones on average, and anion vacancies' 0.5 eV."}}, "run_times": {"this_property": ["Our DFT code, r²SCAN single point (24 atoms, 24 k-points): 17 s on 4 vCPUs (AMD EPYC).", "Our DFT code, HSE06 single point with band energies (24 atoms, 32 k-points, bands at 1 k-point): 1.7 min on 32 vCPUs (AMD EPYC).", "Our DFT code, r²SCAN single point with band energies (24 atoms, 63 k-points, bands at 4 k-points): 26 s on 4 vCPUs (AMD EPYC).", "Our DFT code, r²SCAN DFPT Γ-point phonons, permittivity and Born charges with their ground state (24 atoms, 32 k-points, further k-points of its own for the field's response): 66 s on 16 vCPUs (AMD EPYC).", "pydefect, finite-size charge corrections, 23 runs: 1 to 3 s each on 4 vCPUs (AMD EPYC), summing to 50 s.", "Its runs, timed or not, include those on the perfect crystal, and the semilocal search for the defect's structures."]}}